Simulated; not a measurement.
{"formula": "CsPaTe2Cl", "space_group": "P2_1/m", "property": "orbital make-up of the electronic states", "method": {"name": "r²SCAN+rVV10, with Löwdin's projections of the states", "program": "our DFT code", "known_error": "In our tests on 61 crystals, our DFT code and VASP agreed within 0.05 eV on a centre and 1 point on a share nine times in ten, but another choice of orbitals often changes a share by 10 to 60% of itself, and typically moves a centre by 0.1 eV, or by 0.3 for an early metal's d and 0.7 for a metal's p."}, "notes": ["Our DFT code projects the states on free atoms' orbitals, made orthogonal by Löwdin's method, and our own script averages over energy, so counts and shares are approximate.", "A shell's centre is the mean energy of the middle 80% of its filled states, over all its element's atoms, and its marks are the means around their 10% and 90% points. Its count includes its share of the bonds, so a formally empty shell has one too.", "Energies are from the valence-band top, and states are counted down to −12 eV, or −17 for Cs 5p, Pa 6d, Te 5s, Te 5p and Cl 3p. A shell may have gaps between its marks, so its centre is a mean and needn't be a level. Weight in a distant band can pull a mark far out, and the centre too.", "In reality the 5f states of Pa are much changed by spin–orbit coupling and by correlation, which are left out, so their figures are only a rough guide.", "The shares of the highest filled and the lowest empty state are means over any states that are degenerate with them. Those within 0.3 eV can differ, since a flatter band nearby can outweigh that state.", "The rest of the states lies in shells that aren't named, such as most elements' outer s, or in no orbital, as between the atoms. Most metals' empty p shells aren't projected on, so their neighbours' counts and shares take in part of that weight.", "The empty d shell of Cs isn't projected on, so the other atoms' shares take in part of that weight.", "The d shell of Pa is wide enough to take in part of the neighbours' states, so its weight in the filled states can be too high.", "These states are calculated without spin–orbit coupling, which would split Cs 5p and Te 5p.", "The remaining notes are on the crystal's structure and ground state.", "Few compounds of Pa have been made, so a missing competing phase is likelier than usual.", "A partly filled 5f shell has several states in r²SCAN, and a calculation can end in one that is up to 0.1 eV per atom above the lowest, with another gap and another ranking of the magnetic orders.", "r²SCAN puts the filled 5f levels of protactinium too high and the empty ones too low, so the real gap may be much wider than r²SCAN's.", "With spin–orbit coupling a gap in r²SCAN+rVV10 is usually too narrow, so it needn't be nearer the real one than the gap without.", "r²SCAN+rVV10 can choose the wrong magnetic order, or give one to a crystal that really has none."], "caution": "The crystal's structure or ground state is in some doubt; see the notes after the results.", "structure": {"cell": {"a": 9.495, "b": 4.522, "c": 9.856, "beta": 110.02}, "sites": [["Cs", "2e", 0.1798, 0.25, 0.2835], ["Pa", "2e", 0.3481, 0.25, 0.8026], ["Te", "2e", 0.6064, 0.25, 0.3825], ["Te", "2e", 0.6949, 0.25, 0.9904], ["Cl", "2e", 0.0597, 0.25, 0.6607]], "relaxed_in": "r²SCAN+rVV10", "starting_structure": "a calculated one from the Alexandria database"}, "values": {"filled_shells": {"Cs 5p": {"electrons_per_atom": 6.0, "centre_eV": -9.01, "lower_mark_eV": -9.2, "upper_mark_eV": -8.9}, "Pa 6d": {"electrons_per_atom": 2.4, "centre_eV": null, "lower_mark_eV": null, "upper_mark_eV": -1.7}, "Pa 5f": {"electrons_per_atom": 1.8, "centre_eV": -0.78, "lower_mark_eV": -3.0, "upper_mark_eV": 0.0}, "Te 5s": {"electrons_per_atom": 1.7, "centre_eV": -10.73, "lower_mark_eV": -11.2, "upper_mark_eV": -9.5}, "Te 5p": {"electrons_per_atom": 4.5, "centre_eV": -2.23, "lower_mark_eV": -3.4, "upper_mark_eV": -1.4}, "Cl 3p": {"electrons_per_atom": 5.4, "centre_eV": -4.35, "lower_mark_eV": -4.9, "upper_mark_eV": -3.5}}, "shares_within_0.3_eV_of_the_valence_band_top_percent": {"Pa 5f": 99}, "shares_within_0.3_eV_of_the_conduction_band_bottom_percent": {"Pa 5f": 80, "Pa 6d": 12, "Te 5p": 4, "Cl 3p": 1, "the rest": 3}, "shares_of_the_highest_filled_state_percent": {"Pa 5f": 99}, "shares_of_the_lowest_empty_state_percent": {"Pa 5f": 82, "Pa 6d": 12, "Te 5p": 3, "the rest": 2}}, "ground_state": {"method": "r²SCAN+rVV10", "program": "our DFT code", "energy_above_hull_meV_per_atom": 22, "magnetic_order": "antiferromagnetic"}, "notes_on_the_results": {"notes": ["Part of Pa 6d lies far down, among the s bands, which pull its lower mark down to −11.2 eV, and can pull its centre too, which comes out at −4.01 eV, so neither is given as a value.", "The highest energy at which Cs 5p holds most of the states is −8.84 eV, and the next band begins 3.90 eV above that.", "The remaining notes are on the crystal's structure and ground state.", "The crystal's relaxation moved far from the starting structure.", "The ground state's moments on protactinium are the spins alone, without the orbital moments that spin–orbit coupling brings. The real moments on protactinium, and their order, may be quite different, or they may vanish."]}, "run_times": {"this_property": ["Our DFT code, r²SCAN+rVV10 single point with density of states (20 atoms, 4×4×4 k-mesh, 252-point k-mesh for the density of states, spin-polarised): 25 min on 16 vCPUs (Intel Xeon)."]}}